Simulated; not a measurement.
{"formula": "W2Mo3Si3", "space_group": "Ibam", "property": "orbital make-up of the electronic states", "method": {"name": "r²SCAN, with Löwdin's projections of the states", "program": "our DFT code", "known_error": "In our tests on 61 crystals, our DFT code and VASP agreed within 0.05 eV on a centre and 1 point on a share nine times in ten, but another choice of orbitals often changes a share by 10 to 60% of itself, and typically moves a centre by 0.1 eV, or by 0.3 for an early metal's d and 0.7 for a metal's p."}, "notes": ["Our DFT code projects the states on free atoms' orbitals, made orthogonal by Löwdin's method, and our own script averages over energy, so counts and shares are approximate.", "A shell's centre is the mean energy of the middle 80% of its filled states, over all its element's atoms, and its marks are the means around their 10% and 90% points. Its count includes its share of the bonds, so a formally empty shell has one too.", "Energies are from the Fermi level, and states are counted down to −17 eV. A shell may have gaps between its marks, so its centre is a mean and needn't be a level. Weight in a distant band can pull a mark far out, and the centre too.", "Densities of states are of both spins, and are converged to about 5%, except beside narrow peaks and in dips. Those at the Fermi level are averaged over about 0.1 eV, so beside a steep edge they take in its tail.", "The rest of the states lies in shells that aren't named, such as most elements' outer s, or in no orbital, as between the atoms. Most metals' empty p shells aren't projected on, so their neighbours' counts and shares take in part of that weight.", "These states are calculated without spin–orbit coupling, which would split W 5d."], "values": {"filled_shells": {"W 5d": {"electrons_per_atom": 5.1, "centre_eV": -3.31, "lower_mark_eV": -6.8, "upper_mark_eV": -0.8}, "Mo 4d": {"electrons_per_atom": 5.4, "centre_eV": -3.22, "lower_mark_eV": -6.5, "upper_mark_eV": -0.8}, "Si 3p": {"electrons_per_atom": 2.8, "centre_eV": -4.78, "lower_mark_eV": -7.7, "upper_mark_eV": -2.2}}, "states_at_the_fermi_level_per_eV_per_atom": 0.47, "mean_states_per_eV_per_atom_in_ranges_from_the_fermi_level": {"−1.5 to 0 eV": 0.48, "−0.3 to 0 eV": 0.4, "0 to 0.3 eV": 0.71, "0 to 1.5 eV": 0.67}, "shares_at_the_fermi_level_percent": {"Mo 4d": 55, "W 5d": 34, "Si 3p": 5, "the rest": 7}, "states_at_the_fermi_level_per_eV_per_atom_of_its_element": {"W 5d": 0.64, "Mo 4d": 0.69, "Si 3p": 0.063}}, "structure": {"cell": {"a": 9.633, "b": 9.65, "c": 4.897}, "sites": [["W", "8j", 0.2239, 0.4246, 0], ["Mo", "4a", 0, 0, 0.25], ["Mo", "8j", 0.0778, 0.7235, 0], ["Si", "4b", 0.5, 0, 0.25], ["Si", "8j", 0.1661, 0.1683, 0]], "relaxed_in": "r²SCAN", "starting_structure": "a calculated one from the Materials Project"}, "ground_state": {"method": "r²SCAN", "program": "our DFT code", "energy_above_hull_meV_per_atom": 18, "magnetic_order": "none"}, "notes_on_the_results": {"notes": ["Within 1.5 eV of the Fermi level the density of states, per eV and atom and averaged over about 0.1 eV, is highest (0.88) at +0.35 eV. It stays above half of that from −0.03 to +1.28 eV. Within 1.5 eV of the Fermi level it is lowest (0.39) at −0.15 eV."]}, "run_times": {"this_property": ["Our DFT code, r²SCAN single point with density of states (16 atoms, 8×8×8 k-mesh, 15×15×15 k-mesh for the density of states): 70 s on 16 vCPUs (AMD EPYC)."]}}